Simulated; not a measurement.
{"formula": "Pu3AsO3", "space_group": "R-3", "property": "band gap", "method": {"name": "HSE06, without phonons or spin–orbit coupling", "program": "dft", "known_error": "We have no test on such magnets, and in our tests on four magnetic dioxides of actinides HSE06 missed the measured gap by 0.3 eV on average."}, "notes": ["The least direct gap is taken within one spin.", "HSE06's band edges were sought on its k-mesh, at points where the ground state's bands lie at or near their edges, and where its own levels pointed to a narrower gap. So a place that symmetry doesn't fix is usually taken from those bands, and is only rough.", "HSE06 with spin–orbit coupling isn't set up here for magnets.", "Spin–orbit coupling, which is left out, splits a partly filled f shell, and may change this gap markedly.", "Coordinates of k are in the reciprocal axes of the conventional cell.", "The remaining notes are on the crystal's structure and ground state.", "A partly filled 5f shell has several states in r²SCAN, and a calculation can end in one that is up to 0.1 eV per atom above the lowest, with another gap and another ranking of the magnetic orders. In our tests, r²SCAN's volumes for metals with moments on plutonium ran from 6% too small to 10% too large.", "The ground state's moments on plutonium are the spins alone, without the orbital moments that spin–orbit coupling brings. The real moments on plutonium, and their order, may be quite different, and in many such metals they vanish.", "DFT can miss strong correlation in the 5f bands of plutonium, so the real states at the Fermi level may be quite different.", "Without a U, r²SCAN can turn an insulating oxide or halide with moments into a metal.", "r²SCAN can give a metal moments that are too large, or that the real one lacks, and can choose the wrong order."], "caution": "The crystal's structure or ground state is in some doubt; see the notes after the results.", "structure": {"cell": {"a": 6.762, "c": 20.991}, "sites": [["Pu", "18f", 0.0034, 0.3502, 0.4039], ["As", "6c", 0, 0, 0.166], ["O", "18f", 0.0049, 0.3186, 0.6254]], "relaxed_in": "r²SCAN", "starting_structure": "a calculated one from the Alexandria database"}, "values": {"band_gap_eV": 0.07, "gap_type": "indirect", "valence_top_at": "near k = (0.34, 0.33, 0.28)", "conduction_bottom_at": "Γ", "least_direct_gap_eV": 0.44, "least_direct_gap_at": "near k = (0, 0.01, 0.36)", "band_gap_with_spin_orbit_eV": null}, "ground_state": {"method": "r²SCAN", "program": "dft", "energy_above_hull_meV_per_atom": 69, "band_gap_eV": 0.0, "band_gap_with_spin_orbit_eV": 0.0, "magnetic_order": "ferromagnetic"}, "notes_on_the_results": {"notes": ["Both edges belong to the majority spin.", "The remaining notes are on the crystal's structure and ground state.", "Spin–orbit coupling takes the ground state's density of states at the Fermi level from 0.47 to 0.87 per eV per atom. So large a change may come from a sharp peak, and is then unreliable."]}, "run_times": {"this_property": ["HSE06 single point with band energies, 5 runs (14 atoms, 4×4×4 k-mesh, spin-polarised): from 28 min (bands at 3 k-points) to 65 min (bands at 7 k-points) on 16 vCPUs (Intel Xeon), summing to 3.7 h.", "HSE06 single point with band energies (14 atoms, 4×4×4 k-mesh, bands at 3 k-points, spin-polarised): 8.4 min on 32 vCPUs (Intel Xeon).", "PBEsol+U single point, with its SCF unconverged (14 atoms, 16 k-points, spin-polarised): 57 s on 4 vCPUs (Intel Xeon).", "PBEsol+U single point, 2 runs (14 atoms, 16 k-points, spin-polarised): 18 s to 2.9 min each on 4 vCPUs (Intel Xeon).", "PBEsol+U search for the lowest filling of the orbitals (14 atoms, 16 k-points, spin-polarised, light settings): 1.8 min on 4 vCPUs (Intel Xeon).", "Together these used 64 vCPU-hours."]}}